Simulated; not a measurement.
{"formula": "Ag4Zn5Ga2", "space_group": "P2/m", "property": "relaxed structure and formation energy", "method": {"name": "r²SCAN", "program": "dft", "known_error": "On alloys and other crystals with few anions or none in our tests, it missed measured formation enthalpies by 0.05 eV per atom and volumes by 1.5% on average. Its competing phases and elements may have used any of our builds. Put on one zero, their energies agreed within 0.13 meV per atom in nine of ten, but about one magnetic run in fifty ended in another state."}, "notes": ["A learned potential took the relaxation's first steps, and DFT finished it. No distortion of lower symmetry was looked for, except any that an order of spins or orbitals brings, so the crystal may be unstable against one.", "The hull is built from a list of measured and predicted phases of these elements, in the same method. Most of those were relaxed by a learned potential and then loosely by DFT, which in a few left the potential's cell as it was.", "In our tests the cohesive energies of 22 transition metals missed by 0.4 eV per atom on average, and a compound carries its elements' errors in proportion.", "The states at the Fermi level are averaged over about 0.1 eV.", "A label such as Ag1 counts that element's sites, in the structure's order.", "The formation energy is relative to fcc Ag, hcp Zn and α-Ga.", "Our list of phases has no other structure of this formula, so none was compared."], "values": {"formation_energy_eV_per_atom": 0.022, "energy_above_hull_meV_per_atom": 63, "cohesive_energy_eV_per_atom": 2.21, "band_gap_eV": 0.0, "states_at_fermi_level_per_eV_per_atom": 0.22, "unenhanced_sommerfeld_coefficient_mJ_per_K2_per_mol_of_atoms": 0.52, "density_g_per_cm3": 8.56, "volume_Å3_per_atom": 15.83, "magnetic_order": "none", "dimensions_of_bonding": 3, "is_polar": false, "nearest_neighbours_Å": {"Zn–Zn": 2.5, "Zn–Ga": 2.56, "Ag–Zn": 2.75}, "neighbours": {"Ag1": "8 Zn at 2.75 to 3.00 Å, 2 Ga at 2.81 Å and 3 Ag (2 at 2.86 and 1 at 2.92 Å)", "Ag2": "8 Zn at 2.75 to 2.91 Å, 2 Ga at 2.82 Å and 3 Ag (2 at 2.86 and 1 at 2.92 Å)", "Zn1": "4 Zn (2 at 2.53 and 2 at 2.86 Å, the nearest two 180° apart) and 8 Ag (4 at 2.90 and 4 at 3.00 Å) [cuboctahedron]", "Zn2": "3 Zn (1 at 2.63 and 2 at 2.86 Å), 2 Ga at 2.65 and 2.66 Å and 6 Ag (2 at 2.75, 2 at 2.84 and 2 at 2.96 Å)", "Zn3": "4 Zn (1 at 2.50, 1 at 2.53 and 2 at 2.86 Å), 1 Ga at 2.56 Å and 6 Ag (2 at 2.75, 2 at 2.80 and 2 at 2.91 Å)", "Ga": "3 Zn (1 at 2.56, 1 at 2.65 and 1 at 2.66 Å), 3 Ga (1 at 2.56 and 2 at 2.86 Å) and 4 Ag (2 at 2.81 and 2 at 2.82 Å)"}, "lowest_mixture_of_other_formulas": [{"formula": "Ag6Zn7", "space_group": "R-3m", "share_of_atoms": 0.709, "formation_energy_eV_per_atom": -0.052, "structure_is_from": "Alexandria"}, {"formula": "Ga", "share_of_atoms": 0.182}, {"formula": "AgZn2", "space_group": "Fd-3m", "share_of_atoms": 0.109, "formation_energy_eV_per_atom": -0.048, "structure_is_by_analogy": true}], "energy_above_that_mixture_meV_per_atom": 63}, "structure": {"cell": {"a": 6.82, "b": 2.855, "c": 8.943, "beta": 90.06}, "sites": [["Ag", "2m", 0.1119, 0, 0.7181], ["Ag", "2m", 0.2921, 0, 0.1737], ["Zn", "1b", 0, 0.5, 0], ["Zn", "2n", 0.171, 0.5, 0.4323], ["Zn", "2n", 0.3543, 0.5, 0.9149], ["Ga", "2n", 0.4505, 0.5, 0.6381]], "relaxed_in": "r²SCAN", "before_relaxation": {"source": "a calculated one from the Alexandria database", "space_group": "P2/m", "cell": {"a": 6.927, "b": 2.891, "c": 9.068, "beta": 90.49}, "sites": [["Ag", "2m", 0.1119, 0, 0.7175], ["Ag", "2m", 0.2918, 0, 0.1729], ["Zn", "1b", 0, 0.5, 0], ["Zn", "2n", 0.1722, 0.5, 0.4323], ["Zn", "2n", 0.3551, 0.5, 0.9135], ["Ga", "2n", 0.4516, 0.5, 0.6371]]}}, "notes_on_the_results": {"notes": ["No lower state came from starting with parallel spins."]}, "run_times": {"relaxation_and_ground_state": ["The learned potential PET-MAD, first guess at the structure, which DFT may not use (11 atoms): 14 s on 4 vCPUs (Intel Xeon).", "r²SCAN single point, 2 runs (11 atoms): 7 s (180 k-points, light settings) and 16 s (48 k-points, spin-polarised) on 4 vCPUs (AMD EPYC).", "r²SCAN single point, 3 runs (11 atoms): from 8 s (180 k-points, spin-polarised, light settings) to 14 s (480 k-points) on 16 vCPUs (AMD EPYC), summing to 31 s.", "r²SCAN relaxation, 2 runs (11 atoms): 15 s (216 k-points, 5 steps) and 21 s (480 k-points, 4 steps) on 16 vCPUs (AMD EPYC).", "r²SCAN single point with band energies (11 atoms, 240 k-points, bands at 360 k-points): 9 s on 16 vCPUs (AMD EPYC).", "Together these used 23 vCPU-minutes."]}}